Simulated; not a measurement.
{"formula": "Ba6As3Br2Cl", "space_group": "P-3m1", "property": "spin–orbit splittings at the band edges", "method": {"name": "r²SCAN with spin–orbit coupling", "program": "dft", "known_error": "In our tests on 11 semiconductors with no atom heavier than tellurium, r²SCAN's split-off energies were typically 5% under the measured ones (in Carrier and Wei, arXiv:cond-mat/0403409), while its gaps are usually too narrow, and its spin splittings have had only one test against measurement (Sakano et al., arXiv:1205.3005)."}, "notes": ["The bands, and so the gap, were made self-consistent with spin–orbit coupling, with no atom moved.", "The crystal has an inversion, which with time reversal keeps every level twofold, so no band's spins are split.", "The remaining notes are on the crystal's structure and ground state.", "The gap in r²SCAN+rVV10 is typically 20 to 30% too narrow, by our tests."], "structure": {"cell": {"a": 4.75, "c": 22.922}, "sites": [["Ba", "2c", 0, 0, 0.2645], ["Ba", "2d", "1/3", "2/3", 0.0747], ["Ba", "2d", "1/3", "2/3", 0.5861], ["As", "1a", 0, 0, 0], ["As", "2d", "1/3", "2/3", 0.3392], ["Br", "2d", "1/3", "2/3", 0.8304], ["Cl", "1b", 0, 0, 0.5]], "relaxed_in": "r²SCAN+rVV10", "starting_structure": "a guess, made by putting other elements into another crystal's structure, and relaxing or resizing it with learned potentials"}, "values": {"r²SCAN_gap_without_the_coupling_eV": 1.37, "r²SCAN_gap_with_the_coupling_eV": 1.34, "valence_top_at": "M", "conduction_bottom_at": "M", "valence_spin_splitting_meV": 0, "valence_spin_splitting_coefficient_α_eV_Å": 0, "conduction_spin_splitting_meV": 0, "conduction_spin_splitting_coefficient_α_eV_Å": 0}, "ground_state": {"method": "r²SCAN+rVV10", "program": "dft", "energy_above_hull_meV_per_atom": 0, "magnetic_order": "none"}, "notes_on_the_results": {"notes": ["Without the coupling, neither edge is a threefold level that lies clear of the other bands, so no split-off energy is given."]}, "run_times": {"this_property": ["r²SCAN single point, 2 runs (12 atoms): 4 s (25 k-points) and 22 s (144 k-points) on 4 vCPUs.", "r²SCAN single point with band energies, 3 runs (12 atoms, 25 k-points): from 6 s (bands at 6 k-points) to 29 s (bands at 33 k-points) on 4 vCPUs, summing to 50 s.", "r²SCAN+SOC single point with band energies (12 atoms, 25 k-points, with a search for the band edges over many further k-points): 14 s on 16 vCPUs (AMD EPYC).", "Together these used 8.8 vCPU-minutes."]}}